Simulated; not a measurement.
{"material": "Al on GaAs(110)", "family": "semiconductors under one contact", "design": {"semiconductor": "GaAs", "face": "(110)", "contact": "Al"}, "name": "Al on GaAs(110)", "semiconductor": "GaAs", "semiconductor_face": "(110)", "contact": "Al", "contact_structure": "fcc", "contact_space_group": "Fm-3m", "spin": "none, so any magnetic order is left out", "terminating_element": null, "segregated_element": null, "method": "Periodic cells of alternating semiconductor and contact, each with two interfaces and its own orientation of the contact, which takes the strain. The learned potential PET-MAD chose each cell's endings and arrangement. Our DFT code then relaxed all but the semiconductor's middle in r²SCAN (PAW, 480 eV). A barrier joins r²SCAN's Fermi level to the bulk's HSE06 band edges through the electrostatic potential in that middle, with spin–orbit coupling in the valence edge. It and the interface energy are means of the cell's two interfaces. The interface energy is against the bulk semiconductor and the strained contact, whose strain energy is the learned potential's, at the chemical potentials given, and against the pure element for any added atoms. A relaxation has settled once its forces are under 0.12 eV/Å and the next step promises under 0.03 eV, or once they are under 0.35 eV/Å and two steps have gained under 0.03 eV.", "check_against_measurements": {"summary": "The calculated electron barriers were compared with 84 published values, for cleanly laid metals and a few silicides on 16 semiconductors, and their difference between two semiconductors under one contact was 0.42 eV off (root mean square), or 0.38 eV without two partly finished cases. Diamond, SiC, GaN and ZnO were then set aside, as their barriers had been 0.6 to 1.2 eV off in separate checks of changing the contact, and on the other eleven it was 0.30 eV off, against 0.58 eV for predicting none, with barriers that were 0.16 eV too low on average, and nearly 0.4 eV on ZnS, ZnTe and CdTe. The difference between two contacts on one III–V crystal was worse than predicting none, and so was that between two nitrides or other such compounds on Si or Ge. On Ge, counting a later comparison, six of the seven contacts that were calculated under 0.35 eV measure 0.49 to 0.60. The ordered alloys, InAs, GaSb, AlSb, AlP, BP, BAs, BeTe, CdSe, the polar faces of CdS, compound contacts on any of these but Si and Ge, hole barriers, interface energies and the effect of changing the face are unchecked.", "properties": {"electron barrier": {"bar": "missed, with an error in a change of 0.42 eV, against a bar of 0.40 and 1.50 for predicting no change, once two partly finished cases are counted", "least_change_taken_as_resolved": "0.45 eV"}}, "failed": {"a barrier's change between two contacts on one III–V crystal": "an error in a change of 0.22 eV, against a bar of 0.40 and 0.17 for predicting no change", "a barrier's change between two nitrides or other such compounds on Si or Ge": "an error in a change of 0.36 eV, against a bar of 0.40 and 0.26 for predicting no change"}}, "notes": ["arsenic's chemical potential is against its layers as r²SCAN relaxed them, which lie much further apart than in grey arsenic", "every interface is clean and at 0 K; the search lets the outer 3 to 4 Å of each crystal mix, which for a reactive metal can take up most or all of the contact, as that may be only 11 Å thick", "the search is short and can miss the lowest arrangement, and the barriers have no image lowering or band bending", "the k-mesh is shifted to leave out the zone's centre, so states at a band's very edge aren't sampled; a negative barrier means that the Fermi level lies in the band, and its size is rough", "VASP supplied the band edges' small steps from the k-mesh to the true extrema, and the spin–orbit shift"], "caution": "Some of these results are doubtful; see the notes after them.", "electron_barrier_eV": 0.63, "hole_barrier_eV": 0.6, "hse06_band_gap_eV": 1.23, "interface_energy_J_per_m2": 0.57, "values_are": "means over the cells", "cells_without_a_result": 0, "barrier_standard_error_eV": 0.07, "barrier_standard_error_is": "from the 0.14 eV by which such a contact's cells usually scatter", "chemical_potentials_against_the_elements_eV": {"Ga": -0.45, "As": -0.45, "Al": 0.0}, "cells": [{"contact_face": "(110)", "contact_strains_percent": [0.4, 0.4], "area_angstrom2": 45.5, "formula": "Al34As28Ga24", "electron_barrier_eV": 0.65, "hole_barrier_eV": 0.58, "interface_energy_J_per_m2": 0.59, "rough_electron_barriers_at_the_semiconductors_upper_and_lower_faces_from_the_field_in_its_middle_eV": [0.72, 0.57], "k_mesh": [4, 4, 1], "largest_force_eV_per_angstrom": 0.026, "relaxation_settled": true, "thickest_mixed_layer_angstrom": 0.0, "contact_atoms": 34, "contact_atoms_over_3.6_angstrom_from_the_semiconductors": 22, "structure_from_the_learned_potential": {"lattice_angstrom": [[4.01, 5.671, 0.0], [-4.01, 5.671, 0.0], [3.813, 0.067, 39.506]], "species": ["Al", "Al", "Al", "Al", "Al", "Al", "Al", "Al", "Al", "Al", "Al", "Al", "As", "As", "As", "As", "Ga", "Ga", "Ga", "Ga", "As", "As", "Ga", "As", "Ga", "As", "Ga", "As", "Ga", "As", "Ga", "As", "Ga", "As", "Ga", "As", "Ga", "As", "Ga", "As", "Ga", "As", "Ga", "As", "Ga", "As", "Ga", "As", "Ga", "As", "As", "As", "Ga", "Ga", "Ga", "Ga", "As", "As", "As", "As", "Ga", "Ga", "Al", "Al", "As", "As", "Al", "Al", "Al", "Al", "Al", "Al", "Al", "Al", "Al", "Al", "Al", "Al", "Al", "Al", "Al", "Al", "Al", "Al", "Al", "Al"], "cartesian_positions_angstrom": [[-0.786, 6.136, -16.174], [3.224, 6.136, -16.174], [-0.786, 8.967, -16.139], [-0.786, 3.296, -16.139], [1.215, 4.7, -14.766], [-2.795, 4.7, -14.766], [-2.813, 7.602, -14.714], [1.197, 7.602, -14.713], [3.206, 6.228, -13.503], [-0.804, 6.228, -13.503], [2.083, 8.412, -12.189], [-1.927, 8.412, -12.189], [0.041, 9.965, -12.092], [0.041, 4.294, -12.092], [2.006, 7.109, -10.058], [-2.003, 7.109, -10.058], [0.008, 5.673, -10.008], [0.008, 11.344, -10.008], [2.006, 8.505, -8.02], [-2.004, 8.505, -8.02], [0.002, 9.919, -8.018], [0.002, 4.248, -8.018], [0.0, 0.0, -6.015], [-2.005, 7.088, -6.015], [0.0, 5.671, -6.015], [2.005, 7.088, -6.015], [2.005, 2.835, -4.01], [0.0, 9.924, -4.01], [-2.005, 2.835, -4.01], [0.0, 4.253, -4.01], [-4.01, 5.671, -2.005], [-2.005, 7.088, -2.005], [0.0, 5.671, -2.005], [2.005, 7.088, -2.005], [2.005, 2.835, 0.0], [0.0, 9.924, 0.0], [-2.005, 2.835, 0.0], [0.0, 4.253, 0.0], [0.0, 0.0, 2.005], [-2.005, 7.088, 2.005], [0.0, 5.671, 2.005], [2.005, 7.088, 2.005], [-2.005, 8.506, 4.01], [0.0, 9.924, 4.01], [-2.005, 2.835, 4.01], [0.0, 4.253, 4.01], [0.0, 0.0, 6.015], [-2.005, 7.088, 6.015], [0.0, 5.671, 6.015], [2.005, 7.088, 6.015], [-0.005, 4.251, 8.021], [-0.005, 9.922, 8.021], [-2.01, 8.505, 8.021], [2.0, 8.505, 8.021], [-0.009, 11.342, 10.024], [-0.009, 5.672, 10.023], [1.995, 7.087, 10.03], [-2.014, 7.087, 10.03], [-0.021, 4.25, 12.033], [-0.021, 9.921, 12.033], [-2.021, 8.524, 12.023], [1.988, 8.524, 12.023], [0.02, 11.301, 14.063], [0.02, 5.631, 14.063], [2.006, 7.099, 14.018], [-2.003, 7.099, 14.018], [1.119, 7.654, 16.302], [1.119, 1.983, 16.302], [0.991, 10.4, 16.354], [0.991, 4.729, 16.354], [-0.963, 6.196, 17.633], [3.047, 6.196, 17.633], [-0.962, 3.333, 17.668], [-0.962, 9.004, 17.668], [1.025, 4.772, 19.111], [1.027, 7.606, 19.154], [-2.985, 4.772, 19.111], [1.027, 1.936, 19.154], [-0.982, 6.188, 20.487], [-0.979, 9.036, 20.511], [3.028, 6.188, 20.487], [-0.979, 3.366, 20.511], [1.008, 1.942, 21.938], [1.042, 4.79, 21.927], [1.008, 7.613, 21.938], [-2.968, 4.79, 21.927]]}, "structure_relaxed_in_r2scan": {"lattice_angstrom": [[4.01, 5.671, 0.0], [-4.01, 5.671, 0.0], [3.879, 0.122, 39.234]], "species": ["Al", "Al", "Al", "Al", "Al", "Al", "Al", "Al", "Al", "Al", "Al", "Al", "As", "As", "As", "As", "Ga", "Ga", "Ga", "Ga", "As", "As", "Ga", "As", "Ga", "As", "Ga", "As", "Ga", "As", "Ga", "As", "Ga", "As", "Ga", "As", "Ga", "As", "Ga", "As", "Ga", "As", "Ga", "As", "Ga", "As", "Ga", "As", "Ga", "As", "As", "As", "Ga", "Ga", "Ga", "Ga", "As", "As", "As", "As", "Ga", "Ga", "Al", "Al", "As", "As", "Al", "Al", "Al", "Al", "Al", "Al", "Al", "Al", "Al", "Al", "Al", "Al", "Al", "Al", "Al", "Al", "Al", "Al", "Al", "Al"], "cartesian_positions_angstrom": [[-0.765, 6.033, -16.143], [3.245, 6.033, -16.143], [-0.764, 8.88, -16.094], [-0.764, 3.209, -16.094], [1.254, 4.637, -14.769], [-2.755, 4.637, -14.769], [-2.766, 7.52, -14.731], [1.244, 7.52, -14.731], [3.269, 6.216, -13.489], [-0.741, 6.216, -13.489], [2.041, 8.43, -12.207], [-1.968, 8.43, -12.207], [-0.006, 9.958, -12.03], [-0.006, 4.288, -12.03], [1.991, 7.127, -10.061], [-2.018, 7.127, -10.061], [-0.009, 5.689, -9.981], [-0.009, 11.36, -9.981], [2.002, 8.506, -8.024], [-2.008, 8.506, -8.024], [-0.003, 9.924, -8.002], [-0.003, 4.254, -8.002], [0.0, 0.0, -6.015], [-2.005, 7.088, -6.015], [0.0, 5.671, -6.015], [2.005, 7.088, -6.015], [2.005, 2.835, -4.01], [0.0, 9.924, -4.01], [-2.005, 2.835, -4.01], [0.0, 4.253, -4.01], [-4.01, 5.671, -2.005], [-2.005, 7.088, -2.005], [0.0, 5.671, -2.005], [2.005, 7.088, -2.005], [2.005, 2.835, 0.0], [0.0, 9.924, 0.0], [-2.005, 2.835, 0.0], [0.0, 4.253, 0.0], [0.0, 0.0, 2.005], [-2.005, 7.088, 2.005], [0.0, 5.671, 2.005], [2.005, 7.088, 2.005], [-2.005, 8.506, 4.01], [0.0, 9.924, 4.01], [-2.005, 2.835, 4.01], [0.0, 4.253, 4.01], [0.0, 0.0, 6.015], [-2.005, 7.088, 6.015], [0.0, 5.671, 6.015], [2.005, 7.088, 6.015], [-0.018, 4.266, 8.027], [-0.018, 9.937, 8.027], [-2.022, 8.51, 8.019], [1.987, 8.51, 8.019], [-0.029, 11.36, 10.036], [-0.029, 5.689, 10.036], [1.975, 7.108, 10.03], [-2.035, 7.108, 10.03], [-0.054, 4.277, 12.044], [-0.054, 9.948, 12.044], [-2.059, 8.547, 12.016], [1.951, 8.547, 12.016], [-0.027, 11.335, 14.085], [-0.027, 5.664, 14.085], [1.966, 7.115, 14.007], [-2.044, 7.115, 14.007], [1.152, 7.666, 16.315], [1.152, 1.995, 16.315], [0.979, 10.371, 16.377], [0.979, 4.7, 16.377], [-0.954, 6.164, 17.688], [3.056, 6.164, 17.688], [-0.944, 3.321, 17.723], [-0.944, 8.991, 17.723], [1.051, 4.748, 19.075], [1.074, 7.541, 19.09], [-2.958, 4.748, 19.075], [1.074, 1.87, 19.09], [-0.935, 6.143, 20.383], [-0.934, 8.984, 20.415], [3.075, 6.143, 20.383], [-0.934, 3.313, 20.415], [1.085, 1.88, 21.773], [1.105, 4.742, 21.765], [1.085, 7.55, 21.773], [-2.904, 4.742, 21.765]]}}, {"contact_face": "(110)", "contact_strains_percent": [0.4, 0.4], "area_angstrom2": 68.2, "formula": "Al53As40Ga33", "electron_barrier_eV": 0.68, "hole_barrier_eV": 0.55, "interface_energy_J_per_m2": 0.61, "k_mesh": [4, 4, 1], "largest_force_eV_per_angstrom": 0.049, "relaxation_settled": true, "thickest_mixed_layer_angstrom": 2.1, "contact_atoms": 53, "contact_atoms_over_3.6_angstrom_from_the_semiconductors": 33, "structure_from_the_learned_potential": {"lattice_angstrom": [[4.01, 5.671, 0.0], [-8.019, 5.671, 0.0], [2.152, -1.891, 38.53]], "species": ["Al", "Al", "Al", "Al", "Al", "Al", "Al", "Al", "Al", "Al", "Al", "Al", "As", "Al", "Al", "Al", "As", "Al", "As", "Al", "As", "As", "As", "As", "Ga", "Ga", "Ga", "Ga", "Ga", "Ga", "As", "As", "As", "Ga", "As", "Ga", "As", "Ga", "As", "Ga", "As", "Ga", "As", "Ga", "As", "Ga", "As", "Ga", "As", "Ga", "As", "Ga", "As", "Ga", "As", "Ga", "As", "Ga", "As", "Ga", "As", "Ga", "As", "Ga", "As", "Ga", "As", "Ga", "As", "Ga", "As", "Ga", "As", "Ga", "As", "As", "As", "As", "Ga", "Ga", "Ga", "Ga", "As", "Ga", "Ga", "As", "As", "As", "Al", "Al", "As", "Al", "As", "Al", "Al", "Al", "Al", "Al", "Al", "Al", "Al", "Al", "Al", "Al", "Al", "Al", "Al", "Al", "Al", "Al", "Al", "Al", "Al", "Al", "Al", "Al", "Al", "Al", "Al", "Al", "Al", "Al", "Al", "Al", "Al", "Al"], "cartesian_positions_angstrom": [[-5.649, 7.368, -16.675], [1.019, 5.475, -16.548], [-0.398, 0.788, -16.552], [-4.312, 3.584, -16.415], [-1.705, 4.525, -16.397], [-2.937, 8.186, -16.315], [-6.452, 5.022, -15.319], [-5.035, 9.688, -15.181], [0.257, 3.143, -15.148], [-2.363, 2.064, -14.961], [-3.927, 5.192, -14.24], [-0.155, 5.802, -14.18], [-2.289, 7.066, -14.115], [-5.822, 7.247, -14.045], [-0.353, 0.634, -13.721], [-1.889, 2.674, -12.226], [-0.01, 4.348, -12.123], [-2.098, 8.492, -12.074], [-3.981, 4.06, -12.063], [-5.975, 8.656, -11.93], [-3.986, 10.099, -12.011], [2.03, 7.106, -10.064], [-2.048, 7.083, -10.058], [-5.984, 7.112, -10.012], [-4.012, 5.613, -10.069], [-0.005, 5.713, -10.039], [-3.985, 11.384, -9.934], [-2.004, 2.844, -8.033], [-2.011, 8.488, -8.024], [-6.004, 8.516, -8.001], [0.004, 4.265, -8.043], [-4.02, 4.24, -8.033], [-3.997, 9.919, -7.99], [-4.01, 5.671, -6.015], [-2.005, 7.088, -6.015], [0.0, 0.0, -6.015], [-6.015, 7.088, -6.015], [0.0, 5.671, -6.015], [-2.005, 1.418, -6.015], [-2.005, 8.506, -4.01], [-4.01, 4.253, -4.01], [2.005, 2.835, -4.01], [-4.01, 9.924, -4.01], [-2.005, 2.835, -4.01], [0.0, 4.253, -4.01], [-4.01, 5.671, -2.005], [-2.005, 7.088, -2.005], [0.0, 0.0, -2.005], [-6.015, 7.088, -2.005], [0.0, 5.671, -2.005], [-2.005, 1.418, -2.005], [-2.005, 8.506, 0.0], [-4.01, 4.253, 0.0], [2.005, 2.835, 0.0], [-4.01, 9.924, 0.0], [-2.005, 2.835, 0.0], [0.0, 4.253, 0.0], [-4.01, 5.671, 2.005], [-2.005, 7.088, 2.005], [0.0, 0.0, 2.005], [-6.015, 7.088, 2.005], [0.0, 5.671, 2.005], [-2.005, 1.418, 2.005], [-2.005, 8.506, 4.01], [-4.01, 4.253, 4.01], [2.005, 2.835, 4.01], [-4.01, 9.924, 4.01], [-2.005, 2.835, 4.01], [0.0, 4.253, 4.01], [-4.01, 5.671, 6.015], [-2.005, 7.088, 6.015], [0.0, 0.0, 6.015], [-6.015, 7.088, 6.015], [0.0, 5.671, 6.015], [-2.005, 1.418, 6.015], [0.006, 4.229, 7.971], [-4.011, 9.932, 8.054], [-4.02, 4.258, 8.06], [-2.011, 2.844, 7.992], [-2.018, 8.509, 8.024], [-6.0, 8.492, 8.036], [-0.009, 5.736, 9.868], [2.022, 7.084, 9.982], [-4.001, 11.31, 10.104], [-4.043, 5.654, 10.107], [-2.035, 7.096, 10.052], [-6.03, 7.102, 10.091], [0.009, 4.385, 11.914], [-2.05, 2.99, 11.844], [-5.927, 8.482, 12.134], [-3.936, 9.914, 12.19], [-1.907, 8.406, 12.157], [-4.042, 4.363, 12.27], [-0.85, 6.182, 13.572], [0.134, 2.455, 13.851], [1.674, 7.179, 13.968], [-4.146, 11.136, 14.414], [-5.584, 6.991, 14.754], [-0.252, 8.96, 14.803], [-2.832, 7.816, 14.826], [-1.621, 4.035, 15.138], [1.136, 4.879, 15.113], [-2.215, 10.288, 16.185], [-3.576, 5.56, 16.273], [-4.817, 9.232, 16.306], [-0.843, 6.466, 16.357], [0.511, 2.572, 16.484], [1.842, 7.344, 16.582], [3.845, 5.918, 17.792], [-0.185, 8.827, 17.716], [1.166, 4.97, 17.848], [-5.508, 6.884, 17.755], [-2.828, 7.895, 17.717], [-1.504, 4.094, 17.852], [-4.84, 9.241, 19.166], [-0.828, 6.445, 19.202], [0.506, 2.646, 19.251], [-2.178, 10.224, 19.149], [-3.503, 5.493, 19.112], [1.838, 7.384, 19.3], [-5.528, 6.891, 20.595], [-1.479, 4.059, 20.69], [3.82, 5.967, 20.618], [-2.827, 7.857, 20.561], [-0.17, 8.794, 20.529], [1.172, 5.002, 20.688]]}, "structure_relaxed_in_r2scan": {"lattice_angstrom": [[4.01, 5.671, 0.0], [-8.019, 5.671, 0.0], [2.157, -1.892, 38.501]], "species": ["Al", "Al", "Al", "Al", "Al", "Al", "Al", "Al", "Al", "Al", "Al", "Al", "As", "Al", "Al", "Al", "As", "Al", "As", "Al", "As", "As", "As", "As", "Ga", "Ga", "Ga", "Ga", "Ga", "Ga", "As", "As", "As", "Ga", "As", "Ga", "As", "Ga", "As", "Ga", "As", "Ga", "As", "Ga", "As", "Ga", "As", "Ga", "As", "Ga", "As", "Ga", "As", "Ga", "As", "Ga", "As", "Ga", "As", "Ga", "As", "Ga", "As", "Ga", "As", "Ga", "As", "Ga", "As", "Ga", "As", "Ga", "As", "Ga", "As", "As", "As", "As", "Ga", "Ga", "Ga", "Ga", "As", "Ga", "Ga", "As", "As", "As", "Al", "Al", "As", "Al", "As", "Al", "Al", "Al", "Al", "Al", "Al", "Al", "Al", "Al", "Al", "Al", "Al", "Al", "Al", "Al", "Al", "Al", "Al", "Al", "Al", "Al", "Al", "Al", "Al", "Al", "Al", "Al", "Al", "Al", "Al", "Al", "Al", "Al"], "cartesian_positions_angstrom": [[-5.687, 7.36, -16.698], [1.002, 5.44, -16.558], [-0.395, 0.759, -16.588], [-4.283, 3.549, -16.389], [-1.675, 4.516, -16.412], [-2.922, 8.175, -16.315], [-6.4, 4.996, -15.323], [-5.067, 9.693, -15.232], [0.302, 3.09, -15.22], [-2.354, 2.011, -14.988], [-3.893, 5.156, -14.239], [-0.203, 5.776, -14.172], [-2.327, 7.072, -14.08], [-5.788, 7.217, -14.045], [-0.336, 0.597, -13.736], [-1.896, 2.676, -12.201], [-0.029, 4.35, -12.103], [-2.11, 8.505, -12.056], [-3.981, 4.061, -12.045], [-5.989, 8.671, -11.944], [-4.005, 10.117, -11.969], [2.019, 7.109, -10.042], [-2.053, 7.086, -10.043], [-5.989, 7.131, -10.008], [-4.023, 5.618, -10.074], [-0.012, 5.711, -10.033], [-3.99, 11.401, -9.916], [-2.013, 2.848, -8.029], [-2.012, 8.489, -8.023], [-6.003, 8.518, -8.001], [0.001, 4.266, -8.035], [-4.026, 4.252, -8.028], [-3.997, 9.924, -7.982], [-4.01, 5.671, -6.015], [-2.005, 7.088, -6.015], [0.0, 0.0, -6.015], [-6.015, 7.088, -6.015], [0.0, 5.671, -6.015], [-2.005, 1.418, -6.015], [-2.005, 8.506, -4.01], [-4.01, 4.253, -4.01], [2.005, 2.835, -4.01], [-4.01, 9.924, -4.01], [-2.005, 2.835, -4.01], [0.0, 4.253, -4.01], [-4.01, 5.671, -2.005], [-2.005, 7.088, -2.005], [0.0, 0.0, -2.005], [-6.015, 7.088, -2.005], [0.0, 5.671, -2.005], [-2.005, 1.418, -2.005], [-2.005, 8.506, 0.0], [-4.01, 4.253, 0.0], [2.005, 2.835, 0.0], [-4.01, 9.924, 0.0], [-2.005, 2.835, 0.0], [0.0, 4.253, 0.0], [-4.01, 5.671, 2.005], [-2.005, 7.088, 2.005], [0.0, 0.0, 2.005], [-6.015, 7.088, 2.005], [0.0, 5.671, 2.005], [-2.005, 1.418, 2.005], [-2.005, 8.506, 4.01], [-4.01, 4.253, 4.01], [2.005, 2.835, 4.01], [-4.01, 9.924, 4.01], [-2.005, 2.835, 4.01], [0.0, 4.253, 4.01], [-4.01, 5.671, 6.015], [-2.005, 7.088, 6.015], [0.0, 0.0, 6.015], [-6.015, 7.088, 6.015], [0.0, 5.671, 6.015], [-2.005, 1.418, 6.015], [0.006, 4.239, 7.973], [-4.01, 9.947, 8.047], [-4.019, 4.266, 8.047], [-2.011, 2.848, 7.991], [-2.02, 8.516, 8.021], [-5.998, 8.498, 8.035], [-0.016, 5.75, 9.874], [2.02, 7.097, 9.971], [-3.997, 11.329, 10.1], [-4.031, 5.66, 10.099], [-2.038, 7.116, 10.04], [-6.018, 7.114, 10.075], [-0.026, 4.394, 11.92], [-2.067, 2.992, 11.846], [-5.92, 8.509, 12.119], [-3.932, 9.942, 12.176], [-1.902, 8.435, 12.154], [-4.029, 4.387, 12.252], [-0.8, 6.233, 13.574], [0.184, 2.39, 13.849], [1.717, 7.161, 13.981], [-4.176, 11.089, 14.446], [-5.525, 6.986, 14.806], [-0.22, 8.947, 14.825], [-2.83, 7.843, 14.839], [-1.572, 3.996, 15.18], [1.156, 4.844, 15.115], [-2.207, 10.247, 16.233], [-3.555, 5.53, 16.287], [-4.821, 9.231, 16.345], [-0.827, 6.438, 16.356], [0.49, 2.58, 16.496], [1.826, 7.34, 16.586], [3.858, 5.904, 17.76], [-0.204, 8.82, 17.708], [1.144, 4.954, 17.83], [-5.515, 6.873, 17.741], [-2.832, 7.87, 17.699], [-1.508, 4.084, 17.865], [-4.843, 9.233, 19.153], [-0.824, 6.424, 19.227], [0.502, 2.635, 19.241], [-2.194, 10.216, 19.118], [-3.522, 5.492, 19.094], [1.84, 7.362, 19.302], [-5.545, 6.893, 20.555], [-1.479, 4.044, 20.692], [3.822, 5.943, 20.598], [-2.821, 7.847, 20.553], [-0.192, 8.785, 20.508], [1.164, 4.995, 20.677]]}}, {"contact_face": "(100)", "contact_strains_percent": [0.4, -5.3], "area_angstrom2": 45.5, "formula": "Al40As27Ga23", "electron_barrier_eV": 0.65, "hole_barrier_eV": 0.58, "interface_energy_J_per_m2": 0.44, "k_mesh": [6, 4, 1], "largest_force_eV_per_angstrom": 0.055, "relaxation_settled": true, "thickest_mixed_layer_angstrom": 2.4, "contact_atoms": 40, "contact_atoms_over_3.6_angstrom_from_the_semiconductors": 25, "structure_from_the_learned_potential": {"lattice_angstrom": [[0.0, 5.671, 0.0], [-8.019, 0.0, 0.0], [2.955, 0.195, 40.881]], "species": ["Al", "Al", "Al", "Al", "Al", "Al", "Ga", "Al", "Al", "Al", "Al", "As", "Al", "As", "As", "As", "Ga", "Ga", "Ga", "Ga", "As", "As", "Ga", "As", "Ga", "As", "Ga", "As", "Ga", "As", "Ga", "As", "Ga", "As", "Ga", "As", "Ga", "As", "Ga", "As", "Ga", "As", "Ga", "As", "Ga", "As", "Ga", "As", "Ga", "As", "As", "As", "Ga", "Ga", "Ga", "Ga", "As", "As", "As", "As", "Al", "Al", "As", "Al", "Al", "Al", "Al", "Al", "Al", "Al", "Al", "Al", "Al", "Al", "Al", "Al", "Al", "Al", "Al", "Al", "Al", "Al", "Al", "Al", "Al", "Al", "Al", "Al", "Al", "Al"], "cartesian_positions_angstrom": [[-2.318, 0.616, -16.296], [-7.659, 0.512, -16.246], [-2.318, 3.39, -16.231], [-7.658, 3.405, -16.22], [-4.986, 0.564, -16.195], [-4.981, 3.403, -16.179], [-6.345, 1.892, -14.405], [-3.591, 4.893, -14.355], [-1.11, 1.913, -14.294], [-0.855, 4.85, -14.252], [-6.058, 2.833, -12.089], [-4.004, 4.197, -12.034], [-1.949, 2.799, -11.991], [-0.001, 4.315, -11.976], [-6.004, 1.436, -10.055], [-2.009, 1.402, -9.993], [-4.01, 5.673, -10.034], [-8.009, 5.714, -9.984], [-6.007, 2.83, -8.019], [-2.008, 2.844, -8.004], [-4.013, 4.253, -8.028], [-8.01, 4.246, -8.018], [-4.01, 0.0, -6.015], [-6.015, 1.418, -6.015], [0.0, 0.0, -6.015], [-2.005, 1.418, -6.015], [-2.005, 2.835, -4.01], [-4.01, 4.253, -4.01], [-6.015, 2.835, -4.01], [0.0, 4.253, -4.01], [0.0, 0.0, -2.005], [-2.005, 1.418, -2.005], [-4.01, 0.0, -2.005], [-6.015, 1.418, -2.005], [-6.015, 2.835, 0.0], [0.0, 4.253, 0.0], [-2.005, 2.835, 0.0], [-4.01, 4.253, 0.0], [-4.01, 0.0, 2.005], [-6.015, 1.418, 2.005], [0.0, 0.0, 2.005], [-2.005, 1.418, 2.005], [-2.005, 2.835, 4.01], [-4.01, 4.253, 4.01], [-6.015, 2.835, 4.01], [0.0, 4.253, 4.01], [0.0, 0.0, 6.015], [-2.005, 1.418, 6.015], [-4.01, 0.0, 6.015], [-6.015, 1.418, 6.015], [-8.021, 4.25, 8.025], [-4.013, 4.251, 8.026], [-2.008, 2.841, 8.0], [-6.017, 2.832, 8.024], [-0.004, 5.682, 10.016], [-4.017, 5.681, 10.019], [-2.011, 1.428, 10.009], [-6.02, 1.418, 10.055], [-4.047, 4.25, 12.036], [-8.002, 4.253, 12.034], [-6.026, 2.795, 12.09], [-2.014, 2.876, 11.976], [-2.024, 1.371, 13.929], [-4.091, 5.599, 14.1], [-7.98, 5.595, 14.103], [-6.032, 1.893, 14.54], [-2.024, 2.643, 16.082], [-2.035, 5.329, 16.17], [-7.483, 3.688, 16.271], [-4.598, 3.676, 16.272], [-7.471, 0.832, 16.544], [-4.613, 0.82, 16.543], [-6.04, 2.232, 18.483], [-3.356, 2.202, 18.468], [-0.714, 2.198, 18.481], [-6.043, 4.989, 18.372], [-3.366, 4.995, 18.54], [-0.696, 4.99, 18.531], [-4.711, 0.752, 20.517], [-2.03, 0.772, 20.548], [-7.369, 0.75, 20.505], [-4.708, 3.597, 20.529], [-2.036, 3.603, 20.569], [-7.379, 3.583, 20.532], [-3.362, 5.008, 22.647], [-0.698, 5.014, 22.576], [-6.044, 5.013, 22.574], [-3.364, 2.17, 22.558], [-0.696, 2.183, 22.621], [-6.025, 2.188, 22.586]]}, "structure_relaxed_in_r2scan": {"lattice_angstrom": [[0.0, 5.671, 0.0], [-8.019, 0.0, 0.0], [2.895, 0.215, 40.896]], "species": ["Al", "Al", "Al", "Al", "Al", "Al", "Ga", "Al", "Al", "Al", "Al", "As", "Al", "As", "As", "As", "Ga", "Ga", "Ga", "Ga", "As", "As", "Ga", "As", "Ga", "As", "Ga", "As", "Ga", "As", "Ga", "As", "Ga", "As", "Ga", "As", "Ga", "As", "Ga", "As", "Ga", "As", "Ga", "As", "Ga", "As", "Ga", "As", "Ga", "As", "As", "As", "Ga", "Ga", "Ga", "Ga", "As", "As", "As", "As", "Al", "Al", "As", "Al", "Al", "Al", "Al", "Al", "Al", "Al", "Al", "Al", "Al", "Al", "Al", "Al", "Al", "Al", "Al", "Al", "Al", "Al", "Al", "Al", "Al", "Al", "Al", "Al", "Al", "Al"], "cartesian_positions_angstrom": [[-2.313, 0.606, -16.273], [-7.645, 0.51, -16.227], [-2.323, 3.369, -16.213], [-7.642, 3.392, -16.216], [-4.982, 0.567, -16.217], [-4.986, 3.414, -16.198], [-6.302, 1.862, -14.394], [-3.658, 4.92, -14.35], [-1.098, 1.895, -14.29], [-0.861, 4.809, -14.272], [-6.073, 2.844, -12.098], [-3.988, 4.186, -12.034], [-1.933, 2.776, -11.986], [-0.02, 4.331, -11.972], [-6.011, 1.445, -10.06], [-2.022, 1.406, -9.976], [-4.02, 5.671, -10.047], [-8.019, 5.725, -9.979], [-6.008, 2.83, -8.028], [-2.017, 2.853, -8.006], [-4.022, 4.262, -8.028], [-8.013, 4.248, -8.018], [-4.01, 0.0, -6.015], [-6.015, 1.418, -6.015], [0.0, 0.0, -6.015], [-2.005, 1.418, -6.015], [-2.005, 2.835, -4.01], [-4.01, 4.253, -4.01], [-6.015, 2.835, -4.01], [0.0, 4.253, -4.01], [0.0, 0.0, -2.005], [-2.005, 1.418, -2.005], [-4.01, 0.0, -2.005], [-6.015, 1.418, -2.005], [-6.015, 2.835, 0.0], [0.0, 4.253, 0.0], [-2.005, 2.835, 0.0], [-4.01, 4.253, 0.0], [-4.01, 0.0, 2.005], [-6.015, 1.418, 2.005], [0.0, 0.0, 2.005], [-2.005, 1.418, 2.005], [-2.005, 2.835, 4.01], [-4.01, 4.253, 4.01], [-6.015, 2.835, 4.01], [0.0, 4.253, 4.01], [0.0, 0.0, 6.015], [-2.005, 1.418, 6.015], [-4.01, 0.0, 6.015], [-6.015, 1.418, 6.015], [-8.016, 4.258, 8.024], [-4.008, 4.258, 8.021], [-2.002, 2.846, 8.007], [-6.013, 2.839, 8.027], [0.008, 5.689, 10.021], [-4.006, 5.692, 10.014], [-1.996, 1.44, 10.014], [-6.01, 1.429, 10.044], [-4.028, 4.262, 12.014], [-7.969, 4.269, 12.036], [-5.995, 2.783, 12.103], [-1.99, 2.904, 11.979], [-2.0, 1.357, 13.903], [-4.032, 5.54, 14.114], [-8.001, 5.556, 14.133], [-6.0, 1.909, 14.567], [-2.059, 2.568, 16.081], [-2.039, 5.26, 16.177], [-7.487, 3.692, 16.305], [-4.587, 3.674, 16.285], [-7.423, 0.796, 16.549], [-4.572, 0.817, 16.525], [-6.021, 2.195, 18.48], [-3.349, 2.206, 18.471], [-0.705, 2.218, 18.448], [-6.034, 4.978, 18.398], [-3.348, 5.004, 18.55], [-0.705, 5.015, 18.528], [-4.724, 0.742, 20.521], [-2.043, 0.772, 20.551], [-7.385, 0.755, 20.526], [-4.726, 3.577, 20.528], [-2.054, 3.589, 20.564], [-7.388, 3.581, 20.529], [-3.394, 5.024, 22.64], [-0.716, 5.029, 22.55], [-6.068, 5.008, 22.547], [-3.397, 2.162, 22.553], [-0.725, 2.195, 22.6], [-6.059, 2.18, 22.559]]}}, {"contact_face": "(100)", "contact_strains_percent": [6.5, 0.4], "area_angstrom2": 68.2, "formula": "Al52As42Ga38", "electron_barrier_eV": 0.53, "hole_barrier_eV": 0.7, "interface_energy_J_per_m2": 0.63, "rough_electron_barriers_at_the_semiconductors_upper_and_lower_faces_from_the_field_in_its_middle_eV": [0.62, 0.44], "k_mesh": [6, 2, 1], "largest_force_eV_per_angstrom": 0.046, "relaxation_settled": true, "thickest_mixed_layer_angstrom": 2.3, "contact_atoms": 52, "contact_atoms_over_3.6_angstrom_from_the_semiconductors": 31, "structure_from_the_learned_potential": {"lattice_angstrom": [[0.0, 5.671, 0.0], [-12.029, 0.0, 0.0], [-4.829, 1.562, 40.332]], "species": ["Al", "Al", "Al", "Al", "Al", "Al", "Al", "Al", "Al", "Al", "As", "Al", "Al", "As", "As", "As", "As", "As", "Ga", "Ga", "Ga", "Ga", "Ga", "Ga", "As", "As", "As", "Ga", "As", "Ga", "As", "Ga", "As", "Ga", "As", "Ga", "As", "Ga", "As", "Ga", "As", "Ga", "As", "Ga", "As", "Ga", "As", "Ga", "As", "Ga", "As", "Ga", "As", "Ga", "As", "Ga", "As", "Ga", "As", "Ga", "As", "Ga", "As", "Ga", "As", "Ga", "As", "Ga", "As", "As", "As", "As", "Ga", "Ga", "Ga", "Ga", "Ga", "Ga", "As", "As", "As", "As", "As", "Ga", "As", "Ga", "Ga", "As", "Ga", "Al", "As", "As", "Al", "Al", "Al", "Al", "Al", "Al", "Al", "Ga", "Al", "Al", "Al", "Al", "Al", "Al", "Al", "Al", "Al", "Al", "Al", "Al", "Al", "Al", "Al", "Al", "Al", "Al", "Al", "Al", "Al", "Al", "Al", "Al", "Al", "Al", "Al", "Al", "Al", "Al", "Al", "Al"], "cartesian_positions_angstrom": [[-9.432, 1.961, -14.594], [-0.787, 4.685, -14.536], [-6.48, 1.825, -14.485], [-9.429, 4.727, -14.519], [-3.591, 1.937, -14.455], [-6.611, 4.733, -14.437], [-3.633, 4.833, -14.444], [-0.841, 1.888, -14.485], [-11.094, 0.55, -13.127], [-2.086, 2.718, -12.185], [-7.988, 4.339, -12.154], [-6.008, 2.767, -12.106], [-9.986, 2.824, -12.061], [-4.026, 4.265, -12.041], [-0.024, 4.22, -11.954], [-6.008, 1.427, -10.044], [-2.005, 1.43, -10.066], [-10.011, 1.414, -10.024], [-7.997, 5.681, -10.058], [-4.005, 5.688, -10.025], [-0.02, 5.689, -9.93], [-6.012, 2.837, -8.018], [-2.019, 2.833, -8.025], [-10.002, 2.841, -8.003], [-8.009, 4.259, -8.048], [-4.01, 4.256, -8.033], [0.002, 4.227, -7.991], [0.0, 0.0, -6.015], [-2.005, 1.418, -6.015], [-8.019, 0.0, -6.015], [-10.024, 1.418, -6.015], [-4.01, 0.0, -6.015], [-6.015, 1.418, -6.015], [-10.024, 2.835, -4.01], [0.0, 4.253, -4.01], [-6.015, 2.835, -4.01], [-8.019, 4.253, -4.01], [-2.005, 2.835, -4.01], [-4.01, 4.253, -4.01], [-8.019, 0.0, -2.005], [-10.024, 1.418, -2.005], [-4.01, 0.0, -2.005], [-6.015, 1.418, -2.005], [0.0, 0.0, -2.005], [-2.005, 1.418, -2.005], [-6.015, 2.835, 0.0], [-8.019, 4.253, 0.0], [-2.005, 2.835, 0.0], [-4.01, 4.253, 0.0], [-10.024, 2.835, 0.0], [-12.029, 4.253, 0.0], [-4.01, 0.0, 2.005], [-6.015, 1.418, 2.005], [0.0, 0.0, 2.005], [-2.005, 1.418, 2.005], [-8.019, 0.0, 2.005], [-10.024, 1.418, 2.005], [-2.005, 2.835, 4.01], [-4.01, 4.253, 4.01], [-10.024, 2.835, 4.01], [-12.029, 4.253, 4.01], [-6.015, 2.835, 4.01], [-8.019, 4.253, 4.01], [0.0, 0.0, 6.015], [-2.005, 1.418, 6.015], [-8.019, 0.0, 6.015], [-10.024, 1.418, 6.015], [-4.01, 0.0, 6.015], [-6.015, 1.418, 6.015], [-0.008, 4.248, 8.016], [-8.013, 4.25, 8.021], [-4.013, 4.253, 8.029], [-10.024, 2.844, 8.009], [-2.015, 2.832, 8.022], [-6.011, 2.829, 8.025], [-0.014, 5.684, 10.001], [-8.013, 5.672, 10.019], [-4.014, 5.661, 10.041], [-10.026, 1.402, 10.0], [-2.021, 1.422, 10.039], [-6.008, 1.419, 10.046], [-0.0, 4.23, 11.984], [-8.032, 4.216, 12.012], [-10.037, 2.826, 11.98], [-4.011, 4.285, 12.09], [-2.011, 2.862, 12.032], [-6.01, 2.855, 12.046], [-10.059, 1.353, 13.971], [-0.041, 5.548, 14.024], [-8.045, 5.561, 14.043], [-6.07, 1.42, 14.046], [-1.962, 1.472, 14.047], [-3.996, 5.724, 14.11], [-9.844, 4.905, 16.243], [-9.92, 2.165, 16.288], [-1.062, 2.072, 16.307], [-6.819, 2.084, 16.329], [-0.8, 4.807, 16.342], [-6.986, 4.828, 16.381], [-3.904, 4.767, 16.416], [-11.412, 0.655, 18.103], [-2.463, 0.629, 18.144], [-5.347, 0.634, 18.149], [-8.423, 0.663, 18.152], [-2.47, 3.417, 18.174], [-5.332, 3.406, 18.168], [-11.417, 3.466, 18.182], [-8.429, 3.471, 18.22], [-6.893, 2.05, 20.094], [-3.895, 2.044, 20.154], [-0.912, 2.042, 20.091], [-9.933, 2.046, 20.071], [-6.839, 4.891, 20.058], [-3.899, 4.885, 20.174], [-0.966, 4.893, 20.062], [-9.946, 4.912, 20.056], [-5.411, 0.635, 22.064], [-2.399, 0.63, 22.102], [-11.413, 0.64, 21.996], [-8.429, 0.626, 21.96], [-5.414, 3.474, 22.062], [-2.387, 3.476, 22.079], [-11.403, 3.478, 21.966], [-8.458, 3.477, 21.974], [-3.964, 4.88, 24.041], [-0.758, 4.886, 23.916], [-9.906, 4.903, 23.976], [-7.023, 4.892, 23.893], [-3.924, 2.058, 24.039], [-0.82, 2.051, 23.935], [-9.902, 2.053, 23.925], [-6.987, 2.075, 23.896]]}, "structure_relaxed_in_r2scan": {"lattice_angstrom": [[0.0, 5.671, 0.0], [-12.029, 0.0, 0.0], [-4.684, 1.542, 40.127]], "species": ["Al", "Al", "Al", "Al", "Al", "Al", "Al", "Al", "Al", "Al", "As", "Al", "Al", "As", "As", "As", "As", "As", "Ga", "Ga", "Ga", "Ga", "Ga", "Ga", "As", "As", "As", "Ga", "As", "Ga", "As", "Ga", "As", "Ga", "As", "Ga", "As", "Ga", "As", "Ga", "As", "Ga", "As", "Ga", "As", "Ga", "As", "Ga", "As", "Ga", "As", "Ga", "As", "Ga", "As", "Ga", "As", "Ga", "As", "Ga", "As", "Ga", "As", "Ga", "As", "Ga", "As", "Ga", "As", "As", "As", "As", "Ga", "Ga", "Ga", "Ga", "Ga", "Ga", "As", "As", "As", "As", "As", "Ga", "As", "Ga", "Ga", "As", "Ga", "Al", "As", "As", "Al", "Al", "Al", "Al", "Al", "Al", "Al", "Ga", "Al", "Al", "Al", "Al", "Al", "Al", "Al", "Al", "Al", "Al", "Al", "Al", "Al", "Al", "Al", "Al", "Al", "Al", "Al", "Al", "Al", "Al", "Al", "Al", "Al", "Al", "Al", "Al", "Al", "Al", "Al", "Al"], "cartesian_positions_angstrom": [[-9.415, 1.915, -14.53], [-0.904, 4.667, -14.585], [-6.571, 1.826, -14.443], [-9.429, 4.692, -14.437], [-3.77, 1.893, -14.346], [-6.662, 4.74, -14.395], [-3.826, 4.846, -14.382], [-1.016, 1.881, -14.518], [-11.243, 0.606, -13.173], [-1.993, 2.646, -12.17], [-7.94, 4.349, -12.085], [-5.98, 2.766, -12.085], [-9.968, 2.826, -12.093], [-3.934, 4.167, -11.999], [0.013, 4.229, -11.971], [-5.981, 1.424, -10.031], [-1.971, 1.403, -10.044], [-9.995, 1.449, -10.02], [-7.989, 5.714, -10.024], [-3.983, 5.669, -10.03], [0.028, 5.68, -9.948], [-5.997, 2.838, -8.02], [-2.002, 2.83, -8.03], [-9.993, 2.847, -8.002], [-7.998, 4.263, -8.035], [-3.996, 4.254, -8.023], [0.017, 4.231, -7.991], [0.0, 0.0, -6.015], [-2.005, 1.418, -6.015], [-8.019, 0.0, -6.015], [-10.024, 1.418, -6.015], [-4.01, 0.0, -6.015], [-6.015, 1.418, -6.015], [-10.024, 2.835, -4.01], [0.0, 4.253, -4.01], [-6.015, 2.835, -4.01], [-8.019, 4.253, -4.01], [-2.005, 2.835, -4.01], [-4.01, 4.253, -4.01], [-8.019, 0.0, -2.005], [-10.024, 1.418, -2.005], [-4.01, 0.0, -2.005], [-6.015, 1.418, -2.005], [0.0, 0.0, -2.005], [-2.005, 1.418, -2.005], [-6.015, 2.835, 0.0], [-8.019, 4.253, 0.0], [-2.005, 2.835, 0.0], [-4.01, 4.253, 0.0], [-10.024, 2.835, 0.0], [-12.029, 4.253, 0.0], [-4.01, 0.0, 2.005], [-6.015, 1.418, 2.005], [0.0, 0.0, 2.005], [-2.005, 1.418, 2.005], [-8.019, 0.0, 2.005], [-10.024, 1.418, 2.005], [-2.005, 2.835, 4.01], [-4.01, 4.253, 4.01], [-10.024, 2.835, 4.01], [-12.029, 4.253, 4.01], [-6.015, 2.835, 4.01], [-8.019, 4.253, 4.01], [0.0, 0.0, 6.015], [-2.005, 1.418, 6.015], [-8.019, 0.0, 6.015], [-10.024, 1.418, 6.015], [-4.01, 0.0, 6.015], [-6.015, 1.418, 6.015], [-0.013, 4.258, 8.018], [-8.02, 4.262, 8.024], [-4.019, 4.264, 8.032], [-10.029, 2.85, 8.015], [-2.019, 2.839, 8.025], [-6.019, 2.837, 8.026], [-0.019, 5.696, 10.013], [-8.029, 5.686, 10.033], [-4.026, 5.682, 10.049], [-10.038, 1.421, 10.008], [-2.03, 1.437, 10.042], [-6.021, 1.437, 10.046], [-0.012, 4.26, 11.996], [-8.056, 4.243, 12.023], [-10.056, 2.831, 12.008], [-4.026, 4.322, 12.095], [-2.025, 2.893, 12.03], [-6.029, 2.886, 12.042], [-10.084, 1.346, 14.003], [-0.102, 5.556, 14.062], [-8.057, 5.58, 14.068], [-6.098, 1.454, 14.04], [-1.987, 1.525, 14.06], [-4.021, 5.764, 14.126], [-9.81, 4.876, 16.33], [-9.86, 2.11, 16.329], [-1.113, 2.042, 16.36], [-6.792, 2.068, 16.353], [-0.89, 4.816, 16.384], [-6.934, 4.834, 16.4], [-3.92, 4.718, 16.407], [-11.422, 0.617, 18.092], [-2.523, 0.61, 18.173], [-5.354, 0.614, 18.177], [-8.366, 0.642, 18.163], [-2.498, 3.408, 18.218], [-5.315, 3.391, 18.205], [-11.45, 3.426, 18.135], [-8.341, 3.452, 18.236], [-6.848, 2.028, 20.117], [-3.911, 2.013, 20.166], [-0.913, 2.01, 20.055], [-9.929, 2.028, 19.988], [-6.792, 4.875, 20.104], [-3.902, 4.873, 20.181], [-0.965, 4.881, 20.051], [-9.948, 4.886, 19.985], [-5.388, 0.6, 22.118], [-2.381, 0.607, 22.054], [-11.376, 0.606, 21.884], [-8.464, 0.598, 21.855], [-5.374, 3.452, 22.058], [-2.364, 3.459, 22.011], [-11.391, 3.466, 21.839], [-8.469, 3.466, 21.813], [-3.839, 4.827, 23.981], [-0.704, 4.873, 23.791], [-9.901, 4.871, 23.832], [-7.127, 4.86, 23.788], [-3.849, 2.032, 23.992], [-0.733, 2.025, 23.786], [-9.894, 2.049, 23.774], [-7.085, 2.051, 23.76]]}}], "notes_on_the_results": {"notes": ["in cells 1, 2, 3 and 4 the two interfaces together are rich in the semiconductor's anions, as the search could choose among a face's endings and add atoms; a real contact with fewer to draw on could have another barrier", "the chemical potentials given are in the middle of the range that the two crystals allow; the search could add or remove atoms at those, as if from a reservoir, and the interface energy includes what that gained; had the two crystals been their only source, with pure elements left over, the same cells would give about 0.9 J/m², or less if those elements reacted in turn", "in 3 of its 4 cells the two crystals have mixed, so the interface isn't abrupt: the barrier there is that of the mixed layer found, and not of the contact's own crystal and face, and the interface energy includes the heat of that reaction, as far as this thin cell and short search let it go", "the calculated gap is 0.2 to 0.4 eV narrower than the measured one"]}, "run_times": ["structure search with the learned potential PET-MAD, 5 runs (86 to 133 atoms): 475 to 712 s each on 16 vCPUs (AMD EPYC, Intel Xeon).", "r²SCAN relaxation in our DFT code, 4 runs (86 to 132 atoms): 52 to 199 s each on 16 vCPUs (AMD EPYC, Intel Xeon).", "r²SCAN single point in our DFT code (86 atoms): 214 s on 16 vCPUs (Intel Xeon).", "r²SCAN single point in our DFT code, 3 runs (90 to 132 atoms): 114 to 205 s each on 16 vCPUs (AMD EPYC)."]}